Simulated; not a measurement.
{"formula": "Al(IO3)3", "space_group": "P6_3", "property": "infrared spectrum", "method": {"name": "r²SCAN, from the harmonic vibrations at Γ and the Born charges", "program": "dft", "known_error": "In our tests of r²SCAN on 200 measured infrared and Raman lines of 41 crystals, half of the frequencies were within 1.6% and nine in ten within 7%, soft ones worst, but no intensity was compared with a measurement."}, "notes": ["By symmetry, the optical modes are 13E2, seen in Raman spectra alone; 12A + 12E1, seen in both Raman and infrared spectra; and 13B, seen in neither.", "Only a few kinds of bond are examined in naming a mode's motion, so it may also stretch others.", "The lines are at their harmonic, transverse frequencies. Stability away from Γ wasn't calculated. Intensities are areas, averaged over directions and for a mole of the formula as it's written. A relative one has the largest as 100, and is null where symmetry forbids the line. Brackets give the direction of the field that is absorbed. Only the main shares of the kinetic energy are given.", "The values leave out spin–orbit coupling.", "The remaining notes are on the crystal's structure and ground state.", "The gap in r²SCAN is typically 20 to 30% too narrow, by our tests."], "values": {"infrared_active_lines": 24, "strongest_line_cm-1": 720, "its_intensity_km_per_mol": 2216, "total_intensity_km_per_mol": 8331, "highest_polar_longitudinal_frequency_cm-1": 843, "lines": [{"frequency_cm-1": 77, "symmetry": "E1 (⊥ c)", "relative_intensity": 0, "raman_active": true, "kinetic_energy": "I 69%, O 30%"}, {"frequency_cm-1": 81, "symmetry": "B", "relative_intensity": null, "raman_active": false, "kinetic_energy": "I 78%, O 18%"}, {"frequency_cm-1": 85, "symmetry": "A (∥ c)", "relative_intensity": 0, "raman_active": true, "kinetic_energy": "I 60%, O 35%"}, {"frequency_cm-1": 88, "symmetry": "E2", "relative_intensity": null, "raman_active": true, "kinetic_energy": "I 72%, O 26%"}, {"frequency_cm-1": 98, "symmetry": "E2", "relative_intensity": null, "raman_active": true, "kinetic_energy": "I 74%, O 25%"}, {"frequency_cm-1": 122, "symmetry": "B", "relative_intensity": null, "raman_active": false, "kinetic_energy": "O 46%, I 44%"}, {"frequency_cm-1": 131, "symmetry": "A (∥ c)", "relative_intensity": 0, "raman_active": true, "kinetic_energy": "I 64%, O 34%"}, {"frequency_cm-1": 132, "symmetry": "E2", "relative_intensity": null, "raman_active": true, "kinetic_energy": "I 73%, O 26%"}, {"frequency_cm-1": 134, "symmetry": "E1 (⊥ c)", "relative_intensity": 0, "raman_active": true, "kinetic_energy": "I 76%, O 24%"}, {"frequency_cm-1": 149, "symmetry": "A (∥ c)", "relative_intensity": 0, "raman_active": true, "kinetic_energy": "O 66%, I 31%"}, {"frequency_cm-1": 162, "symmetry": "B", "relative_intensity": null, "raman_active": false, "kinetic_energy": "I 80%, O 19%"}, {"frequency_cm-1": 177, "symmetry": "B", "relative_intensity": null, "raman_active": false, "kinetic_energy": "O 67%, I 28%"}, {"frequency_cm-1": 178, "symmetry": "E2", "relative_intensity": null, "raman_active": true, "kinetic_energy": "O 89%"}, {"frequency_cm-1": 184, "symmetry": "E1 (⊥ c)", "relative_intensity": 4, "raman_active": true, "kinetic_energy": "O 84%, I 15%"}, {"frequency_cm-1": 223, "symmetry": "E2", "relative_intensity": null, "raman_active": true, "kinetic_energy": "O 91%"}, {"frequency_cm-1": 224, "symmetry": "E1 (⊥ c)", "relative_intensity": 3, "raman_active": true, "kinetic_energy": "O 87%"}, {"frequency_cm-1": 227, "symmetry": "B", "relative_intensity": null, "raman_active": false, "kinetic_energy": "O 94%"}, {"frequency_cm-1": 233, "symmetry": "A (∥ c)", "relative_intensity": 0, "raman_active": true, "kinetic_energy": "O 92%"}, {"frequency_cm-1": 247, "symmetry": "B", "relative_intensity": null, "raman_active": false, "kinetic_energy": "O 81%, I 18%"}, {"frequency_cm-1": 248, "symmetry": "E1 (⊥ c)", "relative_intensity": 19, "raman_active": true, "kinetic_energy": "O 89%"}, {"frequency_cm-1": 265, "symmetry": "E2", "relative_intensity": null, "raman_active": true, "kinetic_energy": "O 82%"}, {"frequency_cm-1": 275, "symmetry": "A (∥ c)", "relative_intensity": 1, "raman_active": true, "kinetic_energy": "O 83%"}, {"frequency_cm-1": 300, "symmetry": "E2", "relative_intensity": null, "raman_active": true, "kinetic_energy": "O 67%, Al 29%"}, {"frequency_cm-1": 312, "symmetry": "A (∥ c)", "relative_intensity": 10, "raman_active": true, "kinetic_energy": "O 64%, I 19%, Al 16%"}, {"frequency_cm-1": 323, "symmetry": "E1 (⊥ c)", "relative_intensity": 27, "raman_active": true, "kinetic_energy": "O 81%"}, {"frequency_cm-1": 342, "symmetry": "B", "relative_intensity": null, "raman_active": false, "kinetic_energy": "O 68%, Al 28%"}, {"frequency_cm-1": 343, "symmetry": "A (∥ c)", "relative_intensity": 16, "raman_active": true, "kinetic_energy": "O 74%, Al 25%"}, {"frequency_cm-1": 355, "symmetry": "B", "relative_intensity": null, "raman_active": false, "kinetic_energy": "O 91%"}, {"frequency_cm-1": 374, "symmetry": "E1 (⊥ c)", "relative_intensity": 9, "raman_active": true, "kinetic_energy": "O 57%, Al 37%"}, {"frequency_cm-1": 382, "symmetry": "E2", "relative_intensity": null, "raman_active": true, "kinetic_energy": "O 88%"}, {"frequency_cm-1": 412, "symmetry": "B", "relative_intensity": null, "raman_active": false, "kinetic_energy": "O 76%, Al 18%"}, {"frequency_cm-1": 421, "symmetry": "A (∥ c)", "relative_intensity": 0, "raman_active": true, "kinetic_energy": "O 86%"}, {"frequency_cm-1": 425, "symmetry": "E1 (⊥ c)", "relative_intensity": 32, "raman_active": true, "kinetic_energy": "O 84%"}, {"frequency_cm-1": 432, "symmetry": "E2", "relative_intensity": null, "raman_active": true, "kinetic_energy": "O 81%"}, {"frequency_cm-1": 506, "symmetry": "A (∥ c)", "relative_intensity": 33, "raman_active": true, "kinetic_energy": "O 65%, Al 31%", "motion": "stretches Al–O"}, {"frequency_cm-1": 507, "symmetry": "E1 (⊥ c)", "relative_intensity": 35, "raman_active": true, "kinetic_energy": "O 65%, Al 29%", "motion": "stretches Al–O"}, {"frequency_cm-1": 516, "symmetry": "E2", "relative_intensity": null, "raman_active": true, "kinetic_energy": "O 53%, Al 40%", "motion": "stretches Al–O"}, {"frequency_cm-1": 530, "symmetry": "B", "relative_intensity": null, "raman_active": false, "kinetic_energy": "O 65%, Al 29%", "motion": "stretches Al–O"}, {"frequency_cm-1": 699, "symmetry": "E2", "relative_intensity": null, "raman_active": true, "kinetic_energy": "O 92%", "motion": "stretches I–O"}, {"frequency_cm-1": 720, "symmetry": "E1 (⊥ c)", "relative_intensity": 100, "raman_active": true, "kinetic_energy": "O 91%", "motion": "stretches I–O"}, {"frequency_cm-1": 739, "symmetry": "A (∥ c)", "relative_intensity": 15, "raman_active": true, "kinetic_energy": "O 93%", "motion": "stretches I–O"}, {"frequency_cm-1": 744, "symmetry": "B", "relative_intensity": null, "raman_active": false, "kinetic_energy": "O 93%", "motion": "stretches I–O"}, {"frequency_cm-1": 748, "symmetry": "E2", "relative_intensity": null, "raman_active": true, "kinetic_energy": "O 90%", "motion": "stretches I–O"}, {"frequency_cm-1": 764, "symmetry": "E1 (⊥ c)", "relative_intensity": 45, "raman_active": true, "kinetic_energy": "O 90%", "motion": "stretches I–O"}, {"frequency_cm-1": 808, "symmetry": "A (∥ c)", "relative_intensity": 16, "raman_active": true, "kinetic_energy": "O 92%", "motion": "stretches I–O"}, {"frequency_cm-1": 809, "symmetry": "E1 (⊥ c)", "relative_intensity": 7, "raman_active": true, "kinetic_energy": "O 91%", "motion": "stretches I–O"}, {"frequency_cm-1": 831, "symmetry": "E2", "relative_intensity": null, "raman_active": true, "kinetic_energy": "O 89%", "motion": "stretches I–O"}, {"frequency_cm-1": 833, "symmetry": "A (∥ c)", "relative_intensity": 2, "raman_active": true, "kinetic_energy": "O 90%", "motion": "stretches I–O"}, {"frequency_cm-1": 835, "symmetry": "B", "relative_intensity": null, "raman_active": false, "kinetic_energy": "O 90%", "motion": "stretches I–O"}, {"frequency_cm-1": 841, "symmetry": "B", "relative_intensity": null, "raman_active": false, "kinetic_energy": "O 92%", "motion": "stretches I–O"}]}, "structure": {"cell": {"a": 9.018, "c": 5.25}, "sites": [["Al", "2b", "1/3", "2/3", 0], ["I", "6c", 0.0226, 0.3355, 0.6416], ["O", "6c", 0.0423, 0.2161, 0.8982], ["O", "6c", 0.132, 0.5498, 0.7941], ["O", "6c", 0.1935, 0.7103, 0.2218]], "relaxed_in": "r²SCAN", "starting_structure": "a calculated one from the Materials Project"}, "ground_state": {"method": "r²SCAN", "program": "dft", "energy_above_hull_meV_per_atom": 0, "magnetic_order": "none"}, "notes_on_the_results": {"notes": ["The Born charges, as means over directions and each element's atoms, are 3.60 for Al, 3.85 for I and −1.68 for O. A line's dipole needn't follow from the mean Born charges, since their principal values run from 2.95 to 4.64 for I and from −3.11 to −0.76 for O.", "The remaining notes are on the crystal's structure and ground state.", "An estimate puts this formula's other structure higher. It rests on a stored DFT result in the DFT code's r²SCAN+rVV10, shifted by a fit to the scale of the DFT code's r²SCAN. Only the shift depends on a structure that a learned potential relaxed."]}, "run_times": {"this_property": ["r²SCAN DFPT Γ-point phonons, permittivity and Born charges with their ground state (26 atoms, 45 k-points, further k-points of its own for the field's response): 66 s on 16 vCPUs (AMD EPYC)."]}}